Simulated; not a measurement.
{"step": "RuCl4* → RuCl3* + Cl*", "covered_by": "Al*, 16 in the cell, or 14.9 a nm²", "face": "RuAl(100)", "about": "Part of a network of reactions for the thermal atomic layer deposition of RuAl on itself. The slab was cut from the crystal at rev-vdW-DF2's lattice (a = 2.993 Å), and is 8.8 Å thick, with its lowest 57% of atoms held and Al outermost. In rev-vdW-DF2 it had the lowest surface energy of 8 endings of 5 low-index faces that aren't polar, each in its smallest cell, at chemical potentials midway between those of the film's equilibria with its two neighbouring solids. In rev-vdW-DF2's tests of this slab with Cl, CO and an adatom, a finer k-mesh than the energies' moved an energy of adsorption by up to 0.02 eV (0.9%), a wider cell (where the site was the same) by 0.02 eV (0.9%), and more held layers by 0.02 eV (1.2%), where the percentages are of those energies' mean size.", "method": "Plane-wave PAW DFT in our DFT code. rev-vdW-DF2 made the structures and vibrations, from starts that learned potentials proposed, and r²SCAN+rVV10, optB88-vdW and RPBE are single points on those structures. optB88-vdW is close kin to rev-vdW-DF2, so their agreement shows little. RPBE has no dispersion, so it binds large fragments too weakly, to the slab and to each other. A star marks what is adsorbed. Energies are electronic, with no zero-point energy unless they say so. PET-MAD ran with D3 dispersion. The slab is Al48Ru36, with its lowest 48 atoms held, in a cell of 1.07 nm² by 27.5 Å, with a dipole correction. Its k-mesh is 2×2 shifted for structures and 3×3 for energies, which are extrapolated from a Gaussian smearing of 0.2 eV. Each energy had a search for lower electronic states. rev-vdW-DF2's also tested for a magnet, and the other methods have spin only where it found one. In a bond or a structure the slab's atoms are marked (s) and the layer's (l), and z is from the slab's highest atom under the layer alone. Atoms count as bonded within 1.22 times the sum of their covalent radii plus 0.1 Å, and hollows of different stacking aren't told apart. Wavenumbers are with the slab held still, so by the reduced mass the stretch of a bond to one of its atoms is too low, by up to about half where that atom is much the lighter. The layer is held still too, so the stretch of a heavy atom's bond to one of its light atoms can be several times too low. The layer serves as the surface. Its atoms stay near their places in the lowest arrangement found in which all touch the slab, and none of the slab's moves by over about 1.8 Å. Each energy is taken against that layer alone. Whatever the equation names is added to the whole layer. Whether such a layer would form, or last at a process's temperature, isn't tested here. Each reactant and product is at its lowest found, in a cell of its own with the whole layer.", "the_layer_alone_in_rev-vdW-DF2": {"copies_by_their_bonds": {"Al to 4 Al and 1 Ru": 8, "Al to 4 Al": 4, "no bond to the slab": 4}, "contacts_of_bonding_length_between_copies": {"Al–Al": 40}}, "search": "The learned potential PET-MAD began 18 scans and 40 guesses with the bonds half made, and refined the lowest. DFT tried 2 of its lowest paths, and a lower one may exist. Moves between sites are taken to be faster than the step.", "known_errors": ["Against 15 barriers of small molecules on Ru, Rh, Ir and NiAl, derived from measurements (three are those of functionals that match molecular beams, one of them RPBE), the mean absolute error was 0.41 eV (46% of the mean size) in rev-vdW-DF2, 0.50 (55%) in r²SCAN+rVV10, 0.35 (39%) in optB88-vdW and 0.16 (18%) in RPBE. On average rev-vdW-DF2 put the 7 from the gas 0.56 eV (77%) too low, the 5 splittings on the surface 0.29 eV (31%) too low and the 3 recombinations 0.28 eV (22%) too high. In rev-vdW-DF2, 29 differences between them of over 0.2 eV (0.87 on average) were 58% off, and 86% had the right sign. So rev-vdW-DF2 missed our pass mark (0.2 eV and 25%, with differences under 50% off and 85% right in sign). RPBE met it. Trends between faces are barely tested. No measured case had a halogen, a precursor or a large ligand, or was on Mo or a silicide.", "In all 26 whole reactions that were checked against tabulated enthalpies (of metal halides, carbonyls and RuO₄), all four methods put the way from the gaseous precursor to the film too far uphill, by a mean 1.6 to 1.9 eV a molecule (47% to 57% of the mean size). Their spread doesn't show this error, and how it's shared among the steps is unknown.", "That check is of clean faces. Among spectators only two values were checked, water's binding among O on Ru and CO's barrier to burning among O on Rh (with 0.44 of a layer, against the measured 0.5), and the mean absolute error was 0.18 eV (20% of the mean size) in rev-vdW-DF2, 0.33 (37%) in r²SCAN+rVV10, 0.18 (21%) in optB88-vdW and 0.27 (30%) in RPBE. These are too few for a pass.", "A lower arrangement may exist. A fragment that is no step's reactant has seldom had such a start.", "Of 161 random states and tops on covered faces, a search twice as long from another seed found one lower by over 0.1 eV for 29 (18%), by 1.12 eV at most, and only a higher one for 25. It found one for 1 of the 2 that had none.", "In 14 random cases with no spin in the narrower cells, VASP's r²SCAN+rVV10 gave the saddles' heights over their two ends within 0.008 eV of this program's on average (1.0% of their mean size), and 0.04 eV at worst."], "outcome": "The top is a saddle that was converged on DFT's forces, with a negative curvature along its mode. DFT relaxations from its two sides gave the structures before and after it. Those could stop at 0.05 eV/Å, so either may be a shelf and no true minimum. The saddle's mode hardly changes the reacting Ru–Cl distance, so it's mainly another motion, such as a turn, a slide or an approach to the slab.", "top_above_the_reactants_eV": {"covered": {"rev-vdW-DF2": 0.1, "r²SCAN+rVV10": 0.13, "optB88-vdW": 0.08, "RPBE": 0.08, "range": "0.05 eV, of values near zero (0.05 eV without RPBE)"}, "clean": {"rev-vdW-DF2": 0.53, "r²SCAN+rVV10": 0.57, "optB88-vdW": 0.47, "RPBE": 0.47}}, "top_above_the_free_molecule_eV": {"covered": {"rev-vdW-DF2": -5.7, "r²SCAN+rVV10": -6.14, "optB88-vdW": -5.78, "RPBE": -4.28, "range": "1.86 eV, 34% of their mean size (0.44 eV without RPBE)", "signs": "agree"}, "clean": {"rev-vdW-DF2": -6.31, "r²SCAN+rVV10": -6.47, "optB88-vdW": -6.47, "RPBE": -5.03}}, "rise_of_the_top_from_the_clean_face_eV": {"rev-vdW-DF2": 0.6, "r²SCAN+rVV10": 0.33, "optB88-vdW": 0.69, "RPBE": 0.75, "range": "0.42 eV, 71% of their mean size (0.36 eV without RPBE)", "signs": "agree"}, "rates": {"about": "By transition-state theory, at kT/h over the highest in free energy of the top and the two sides, with no tunnelling, diffusion or count of equivalent paths. Where two fragments meet, a constant is per site, and is to be multiplied by both coverages. The adsorbate's atoms vibrate harmonically on a rigid slab, with imaginary modes and those under 50 cm⁻¹ raised to that, which understates the entropy of what is loosely bound. They leave out the layer's own vibrations and the entropy of its arrangements. The products apart have no energy here, so no rise to them is counted.", "°C": [200, 300, 400], "forward": {"rev-vdW-DF2_zero_point_change_to_the_top_eV": -0.01, "rev-vdW-DF2_prefactor_over_the_top_at_300_°C_per_s": "3.7e+12", "log10_rate_constant_per_s": {"rev-vdW-DF2": [11.6, 11.8, 11.9], "r²SCAN+rVV10": [11.3, 11.5, 11.7], "optB88-vdW": [11.8, 11.9, 12.0], "RPBE": [11.9, 12.0, 12.1], "range": [0.6, 0.5, 0.4], "range_without_RPBE": [0.5, 0.4, 0.3]}}, "from_the_gas": {"about": "Of an ideal gas that is trapped at every collision, and then either leaves or takes this step, on 15 sites a nm².", "collisions_per_site_and_s_at_10_Pa": [5200.0, 4700.0, 4300.0], "log10_chance_per_collision": {"rev-vdW-DF2": [0.0, 0.0, 0.0], "r²SCAN+rVV10": [0.0, 0.0, 0.0], "optB88-vdW": [0.0, 0.0, 0.0], "RPBE": [0.0, 0.0, 0.0], "range": [0.0, 0.0, 0.0], "range_without_RPBE": [0.0, 0.0, 0.0]}}}, "in_rev-vdW-DF2": {"apart": {"RuCl4*": "Ru to 3 Al; Cl to 1 Al (×4)"}, "along_the_path": {"before": {"eV_against_the_top_on_the_structures_mesh": -0.07, "parting_Ru1–Cl5_Å": 2.43, "bonded": "Ru to 3 Al; Cl to 1 Al (×4)"}, "top": {"eV_against_the_top_on_the_structures_mesh": 0.0, "parting_Ru1–Cl5_Å": 2.42, "bonded": "Ru to 4 Al; Cl to 1 Al (×4)"}, "after": {"eV_against_the_top_on_the_structures_mesh": -2.61, "parting_Ru1–Cl5_Å": 5.0, "bonded": "Ru to 6 Al; Cl to 1 Al (×4)"}}, "at_the_top": {"bonds_to_the_slab_Å": {"Ru1–Al(l)": [2.45, 2.57, 2.89, 3.07], "Cl2–Al(l)": [2.28], "Cl3–Al(l)": [2.37], "Cl4–Al(l)": [2.28], "Cl5–Al(l)": [2.22]}, "own_bonds_Å": {"Ru1–Cl2": 2.57, "Ru1–Cl3": 2.46, "Ru1–Cl4": 2.48, "Ru1–Cl5": 2.42}, "bader_charge_e": -3.25, "bader_charges_e": {"Ru1": -0.44, "Cl2": -0.73, "Cl3": -0.71, "Cl4": -0.67, "Cl5": -0.69}, "work_function_eV": {"the_layer_alone": 4.3, "with_it": 4.84}, "wavenumbers_cm-1": "29 49 55 87 117 123 142 150 159 197 210 223 232 255 281", "structure_Å": "Ru1 0.00 0.00 4.11; Cl2 1.02 -2.34 4.36; Cl3 2.37 0.67 4.07; Cl4 -0.43 2.00 5.51; Cl5 -2.03 -0.82 5.16; Al(l) 1.57 -1.82 2.20; Al(l) -0.37 0.06 1.69; Al(l) -2.65 -0.45 3.05; Al(l) -0.88 2.27 3.30; Al(l) 3.35 0.79 1.92"}}, "notes": ["Each method takes the free molecule at its own lowest spin, with 0 unpaired electrons in rev-vdW-DF2, but 4 in r²SCAN+rVV10. On the surface they all began from rev-vdW-DF2's spin, so one that favours another may bind it too weakly, by up to several tenths of an eV."], "doubts": ["Some of these results are doubtful; see the notes after them."], "notes_on_the_results": {"doubts": ["In rev-vdW-DF2 2 of 5 starts of RuCl4* didn't stay as they were. The lowest of those became RuCl2* + 2 Cl*, 2.76 eV below the given state, which may be short-lived.", "On a rigid slab the saddle has no imaginary mode, so its lowest one is left out of the rates.", "The layer itself may not last. In rev-vdW-DF2 a structure of it in which a copy rose out of contact with the slab lay 0.46 eV lower, and was set aside."]}, "run_times": ["a search for a fragment's layers with the learned potential PET-MAD (108 atoms): 731 s on 16 vCPUs (AMD EPYC).", "anneals by molecular dynamics, and relaxations with a learned potential, and not DFT (100 atoms): 118 s on one shared H100.", "relaxations with a learned potential, and not DFT (100 atoms): 1 s on one shared H100.", "rev-vdW-DF2 relaxation of a slab in our DFT code, 5 runs (100 atoms): 37 to 181 s each on 16 vCPUs (AMD EPYC, Intel Xeon).", "rev-vdW-DF2 single point on a slab in our DFT code, with a search for lower electronic states, 4 runs (100 to 105 atoms): 85 to 366 s each on 16 vCPUs (AMD EPYC, Intel Xeon).", "a search for a fragment's poses with the learned potential PET-MAD (105 atoms): 1,498 s on 16 vCPUs (Intel Xeon).", "a search for a step's saddles with the learned potential PET-MAD (105 atoms): 1,380 s on 16 vCPUs (AMD EPYC).", "rev-vdW-DF2 search for a saddle and its ends in our DFT code, with the learned potential PET-MAD choosing the steps (105 atoms): 1,743 s on 16 vCPUs (Intel Xeon).", "r²SCAN+rVV10 single point on a slab in our DFT code, with a search for lower electronic states, 2 runs (100 to 105 atoms): 182 to 608 s each on 16 vCPUs (Intel Xeon).", "optB88-vdW single point on a slab in our DFT code, with a search for lower electronic states, 2 runs (100 to 105 atoms): 37 to 145 s each on 16 vCPUs (AMD EPYC, Intel Xeon).", "RPBE single point on a slab in our DFT code, with a search for lower electronic states, 2 runs (100 to 105 atoms): 67 to 78 s each on 16 vCPUs (Intel Xeon).", "rev-vdW-DF2 force constants of an adsorbate by finite differences in our DFT code (105 atoms): 474 s on 16 vCPUs (Intel Xeon)."]}